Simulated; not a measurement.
{"material": "amorphous SiO₂/largely crystalline HfO₂ with an oxide layer of 75% Na and 25% Dy", "family": "dipole layers between amorphous silica and largely crystalline hafnia", "design": {"dopant": "Na", "codopant": "Dy", "share": 25}, "added_cations_1e14_per_cm2": {"Dy": 1.81, "Na": 5.44}, "method": "Learned potentials made this structure. NEP89 quenched the two films, and PET-MAD relaxed them, and then, with every mass set to 25 u, melted the middle of the stack at 5000 K, held it at 3200 K for 4.5 ps, cooled it to 1400 K in 9 ps and then to 100 K, and relaxed it. r²SCAN in our DFT code at 500 eV (PAW, Γ point, dipole correction) then relaxed it for up to 12 steps, towards 0.12 eV/Å. Atoms tagged 0 stayed where the potentials put them, and those tagged 2 moved as one body. The undoped stacks' and crystalline oxides' values were calculated beforehand in our DFT code, with the same PAW files. A threshold shift is the vacuum step of a blank, which is the same stack with a layer of HfO₂, less this stack's. The learned potential is poor for open 4f shells, so it melted Y in place of Dy, and only the DFT relaxation tells the two apart. There Dy is trivalent, with its 4f electrons held in the core, so their levels are left out of the gap.", "check_against_measurements": "This method missed its check: for six elements, differences between mean shifts were 0.32 V off, where 0.25 was allowed and predicting no change gives 0.44. That supports a large change's direction, and not its size. The other quantities are unchecked. Measured with Dy alone, in other stacks: about −0.25 V from a 1 nm cap, of which an unknown share reached the interface (Van Elshocht et al., Journal of Vacuum Science and Technology B 27, 209, 2009). No measured shift was compared for Na.", "limits": "There is no silicon channel, gate metal or fixed charge, and the layer was put at the interface by hand. The potentials have no explicit long-range electrostatics. PET-MAD's energies favour large dipoles more than r²SCAN's do, so it probably exaggerates differences between layers. The slab's free faces can set its gap. The melt's height is fixed by an assumed volume for each oxide, which the added thickness mostly repeats.", "note": "This is one small glass. Its step scatters from glass to glass by 0.6 to 1.2 V, depending on the layer, so only the mean of many is a prediction. A state's shares are as our DFT code divides it among the atoms, and another division would give other shares.", "caution": "Some of these results are doubtful; see the notes after them.", "zero_of_the_shifts": "The blank only adds HfO₂ to HfO₂, which should shift nothing, yet its vacuum step lies 0.26 ± 0.05 V from that of the stack with no layer, for an unknown cause. So the zero of these shifts is unsure by about that much, and those from the blank were mostly more negative than the measured ones.", "threshold_shift_of_all_cells_V": {"mean": -1.34, "standard_error": 0.082, "cells": 127, "mean_from_the_stack_with_no_layer": -1.087}, "r2SCAN": {"vacuum_step_hafnia_less_silica_eV": -0.61, "slab_gap_eV": 3.953, "highest_filled_state_shares": {"Si": 0.0, "O": 0.96, "Hf": 0.03, "Na": 0.0, "Dy": 0.01}, "lowest_empty_state_shares": {"Si": 0.0, "O": 0.4, "Hf": 0.6, "Na": 0.0, "Dy": 0.01}, "threshold_shift_V": -1.473, "largest_force_left_eV_per_angstrom": 0.11, "dopants": {"Dy": {"effective_coordination_number": 5.08, "oxygen_bond_angstrom": 2.262, "share_of_its_oxygens_on_Si": 0.0, "share_of_its_oxygens_on_Hf": 1.0}, "Na": {"effective_coordination_number": 3.84, "oxygen_bond_angstrom": 2.303, "share_of_its_oxygens_on_Si": 0.83, "share_of_its_oxygens_on_Hf": 0.44}}, "Si_O_Si_bridges": 42, "oxygens_on_one_Si": 12, "O_O_bonds": 0}, "structure_from_the_learned_potentials": {"cell_angstrom": [10.5, 10.5, 28.0], "elements": "Si Si Si O O Si O Si O O O O O Si O Si O Si O O O Si O O Si O O O O O Si Si Si O Si Si O Si O O O O Si O Si O O O O O Si Si O O O Si Si O O O Si O O Si O O O O O O O O Hf O O O Hf O O O O O O O O O O O Hf Hf O O O O Hf O Hf Hf Hf Hf Hf O O O O Hf O Hf O Hf Hf O O O O Hf O O Hf O Hf Hf Hf O O Hf Hf O Hf Hf O O O O Hf O O O O O O O O O O O Na Na O O O Na Dy Na O Na Dy Na", "tags": "10000010011110101010001000001111110011000001101000111111111011110110100012221221221222211111122111212121121212221121112221122111221221211122122111111111111111", "positions_angstrom": [[4.493, 6.765, 11.735], [4.351, 6.326, 8.626], [2.448, 8.462, 7.777], [2.838, 4.144, 5.937], [7.627, 9.33, 5.079], [5.653, 1.527, 7.527], [5.228, 0.657, 8.815], [7.677, 0.293, 5.774], [6.146, 0.677, 6.207], [0.642, 3.619, 13.08], [7.717, 4.913, 11.982], [4.028, 6.317, 10.223], [3.734, 8.155, 12.023], [7.079, 5.138, 5.88], [8.794, 9.965, 11.586], [1.261, 4.443, 6.187], [2.552, 4.222, 9.842], [0.442, 7.311, 6.128], [3.726, 10.351, 10.797], [1.574, 8.473, 6.394], [0.241, 3.421, 5.386], [9.214, 2.897, 5.702], [7.835, 6.315, 9.774], [8.537, 1.519, 5.043], [8.112, 7.9, 5.709], [5.745, 7.101, 8.468], [7.882, 7.853, 7.33], [10.353, 6.924, 7.579], [0.17, 3.541, 10.387], [0.494, 8.295, 11.864], [0.204, 7.378, 9.086], [9.467, 8.534, 11.346], [7.499, 6.347, 11.405], [0.542, 6.01, 9.893], [7.291, 6.694, 8.319], [4.309, 4.074, 6.616], [4.788, 10.424, 13.191], [8.895, 1.034, 11.105], [3.362, 9.729, 8.125], [4.557, 2.524, 6.928], [8.149, 4.062, 5.318], [8.451, 0.153, 7.192], [8.473, 1.536, 8.06], [9.544, 8.261, 9.756], [3.703, 0.316, 9.258], [7.405, 5.312, 7.471], [1.476, 8.363, 9.057], [3.285, 7.091, 7.691], [7.002, 2.208, 8.13], [9.685, 7.836, 5.275], [3.652, 9.726, 12.317], [0.723, 2.763, 11.737], [8.608, 7.37, 12.052], [4.169, 5.84, 13.022], [10.33, 1.418, 11.813], [1.209, 8.589, 13.295], [2.39, 1.364, 16.456], [9.076, 1.151, 9.49], [10.248, 5.48, 14.858], [4.376, 4.826, 8.05], [3.246, 2.842, 10.348], [6.077, 7.07, 11.612], [2.295, 2.376, 11.62], [1.039, 4.53, 9.416], [0.984, 4.418, 7.807], [2.885, 1.702, 9.19], [2.183, 0.202, 17.638], [9.368, 2.627, 7.3], [7.673, 1.876, 11.587], [7.318, 6.586, 5.145], [1.026, 5.926, 5.549], [5.529, 4.662, 5.69], [1.381, 6.87, 18.497], [3.73, 6.461, 21.134], [6.218, 1.215, 22.894], [3.73, 9.961, 21.136], [6.214, 3.088, 18.78], [6.26, 6.462, 20.937], [1.013, 6.457, 20.958], [2.082, 4.933, 18.578], [6.217, 4.712, 22.891], [3.418, 1.207, 22.954], [4.825, 1.112, 19.334], [8.657, 8.209, 22.957], [0.972, 4.708, 22.914], [6.217, 8.218, 22.887], [8.987, 2.954, 21.142], [10.127, 3.182, 17.108], [0.385, 9.821, 18.591], [5.184, 10.181, 15.287], [3.231, 4.548, 15.324], [7.431, 1.629, 18.369], [5.152, 9.766, 17.337], [6.259, 9.968, 20.933], [2.269, 6.458, 22.537], [9.065, 10.092, 17.798], [8.831, 6.26, 18.81], [3.658, 6.582, 14.966], [10.105, 1.206, 21.437], [0.766, 3.201, 18.728], [7.51, 9.959, 22.522], [2.19, 6.668, 16.534], [1.014, 9.959, 20.956], [2.406, 2.685, 17.465], [9.075, 2.491, 14.717], [2.269, 2.957, 22.537], [4.767, 6.156, 16.922], [10.102, 4.706, 21.44], [10.138, 7.972, 19.377], [7.51, 6.459, 22.524], [2.269, 9.958, 22.538], [8.986, 9.957, 21.14], [2.302, 8.526, 19.078], [0.66, 8.579, 17.08], [6.262, 2.957, 20.934], [3.639, 4.394, 17.243], [5.203, 3.19, 17.15], [0.103, 1.314, 19.253], [7.51, 2.955, 22.523], [3.417, 8.208, 22.953], [4.848, 4.711, 21.418], [0.122, 3.53, 15.126], [5.721, 6.479, 18.628], [1.014, 2.952, 20.955], [3.733, 2.96, 21.138], [0.423, 7.213, 15.639], [3.789, 9.924, 18.74], [7.398, 7.623, 18.385], [4.847, 8.212, 21.416], [4.85, 1.211, 21.417], [4.947, 8.25, 19.344], [0.973, 8.21, 22.914], [8.656, 4.705, 22.955], [10.108, 6.308, 17.363], [10.103, 8.209, 21.439], [4.804, 4.729, 19.285], [10.055, 4.712, 19.415], [7.281, 4.939, 18.571], [0.974, 1.21, 22.914], [8.66, 1.205, 22.956], [1.171, 1.65, 15.438], [8.987, 6.458, 21.145], [3.416, 4.71, 22.952], [3.738, 1.031, 15.672], [4.728, 2.948, 10.837], [6.995, 0.332, 15.568], [3.474, 3.611, 13.291], [10.393, 0.57, 13.918], [2.183, 9.871, 13.052], [1.916, 7.293, 14.002], [0.027, 8.846, 14.365], [6.831, 3.578, 10.278], [8.613, 1.382, 16.593], [5.734, 1.002, 11.433], [4.663, 8.258, 14.988], [10.051, 5.561, 12.543], [7.016, 9.887, 18.646], [7.56, 3.22, 13.324]]}, "structure_after_r2SCAN": {"cell_angstrom": [10.5, 10.5, 28.0], "elements": "Si Si Si O O Si O Si O O O O O Si O Si O Si O O O Si O O Si O O O O O Si Si Si O Si Si O Si O O O O Si O Si O O O O O Si Si O O O Si Si O O O Si O O Si O O O O O O O O Hf O O O Hf O O O O O O O O O O O Hf Hf O O O O Hf O Hf Hf Hf Hf Hf O O O O Hf O Hf O Hf Hf O O O O Hf O O Hf O Hf Hf Hf O O Hf Hf O Hf Hf O O O O Hf O O O O O O O O O O O Na Na O O O Na Dy Na O Na Dy Na", "tags": "10000010011110101010001000001111110011000001101000111111111011110110100012221221221222211111122111212121121212221121112221122111221221211122122111111111111111", "positions_angstrom": [[4.416, 6.837, 11.734], [4.351, 6.326, 8.626], [2.448, 8.462, 7.777], [2.838, 4.144, 5.937], [7.627, 9.33, 5.079], [5.653, 1.527, 7.527], [5.197, 0.678, 8.814], [7.677, 0.293, 5.774], [6.146, 0.677, 6.207], [0.488, 3.642, 13.047], [7.601, 4.942, 11.979], [3.994, 6.351, 10.216], [3.68, 8.246, 11.983], [7.079, 5.138, 5.88], [8.642, 9.984, 11.509], [1.261, 4.443, 6.187], [2.506, 4.254, 9.871], [0.442, 7.311, 6.128], [3.627, 10.412, 10.756], [1.574, 8.473, 6.394], [0.241, 3.421, 5.386], [9.214, 2.897, 5.702], [7.792, 6.307, 9.782], [8.537, 1.519, 5.043], [8.112, 7.9, 5.709], [5.745, 7.101, 8.468], [7.882, 7.853, 7.33], [10.353, 6.924, 7.579], [0.114, 3.528, 10.354], [0.404, 8.416, 11.761], [0.181, 7.391, 9.085], [9.368, 8.575, 11.274], [7.416, 6.377, 11.403], [0.484, 6.015, 9.897], [7.291, 6.694, 8.319], [4.309, 4.074, 6.616], [4.636, 10.575, 13.136], [8.818, 1.056, 11.068], [3.362, 9.729, 8.125], [4.557, 2.524, 6.928], [8.149, 4.062, 5.318], [8.451, 0.153, 7.192], [8.473, 1.536, 8.06], [9.481, 8.273, 9.688], [3.654, 0.361, 9.226], [7.405, 5.312, 7.471], [1.467, 8.358, 9.052], [3.285, 7.091, 7.691], [7.002, 2.208, 8.13], [9.685, 7.836, 5.275], [3.529, 9.812, 12.281], [0.627, 2.758, 11.73], [8.546, 7.402, 12.009], [4.04, 5.941, 13.027], [10.235, 1.41, 11.819], [1.036, 8.737, 13.221], [1.942, 1.517, 16.358], [9.093, 1.151, 9.472], [9.988, 5.615, 14.737], [4.376, 4.826, 8.05], [3.182, 2.854, 10.351], [6.008, 7.123, 11.618], [2.205, 2.392, 11.605], [0.996, 4.537, 9.418], [0.984, 4.418, 7.807], [2.838, 1.749, 9.146], [1.739, 0.374, 17.547], [9.368, 2.627, 7.3], [7.596, 1.918, 11.509], [7.318, 6.586, 5.145], [1.026, 5.926, 5.549], [5.529, 4.662, 5.69], [0.928, 7.05, 18.434], [3.193, 6.658, 21.026], [5.68, 1.412, 22.785], [3.193, 10.158, 21.028], [5.766, 3.321, 18.692], [5.722, 6.659, 20.828], [0.475, 6.654, 20.849], [1.622, 5.105, 18.518], [5.679, 4.91, 22.782], [2.881, 1.405, 22.846], [4.297, 1.305, 19.239], [8.12, 8.406, 22.848], [0.435, 4.905, 22.805], [5.68, 8.415, 22.778], [8.449, 3.152, 21.034], [9.698, 3.413, 17.008], [-0.081, 9.999, 18.476], [4.809, 10.39, 15.246], [2.814, 4.727, 15.255], [6.967, 1.835, 18.339], [4.724, 9.977, 17.274], [5.722, 10.166, 20.824], [1.732, 6.656, 22.429], [8.593, 10.275, 17.7], [8.39, 6.474, 18.656], [3.388, 6.736, 14.931], [9.567, 1.403, 21.328], [0.31, 3.407, 18.636], [6.973, 10.157, 22.413], [1.835, 6.857, 16.505], [0.476, 10.157, 20.848], [1.935, 2.865, 17.335], [8.673, 2.677, 14.638], [1.731, 3.154, 22.428], [4.388, 6.31, 16.82], [9.564, 4.903, 21.331], [9.646, 8.16, 19.26], [6.973, 6.656, 22.415], [1.732, 10.156, 22.429], [8.449, 10.154, 21.032], [1.811, 8.718, 19.002], [0.203, 8.759, 16.963], [5.724, 3.155, 20.826], [3.18, 4.573, 17.177], [4.74, 3.363, 17.075], [-0.384, 1.512, 19.108], [6.972, 3.153, 22.415], [2.88, 8.406, 22.845], [4.311, 4.908, 21.309], [-0.251, 3.655, 15.033], [5.278, 6.682, 18.554], [0.477, 3.15, 20.846], [3.195, 3.157, 21.03], [0.112, 7.36, 15.531], [3.322, 10.111, 18.646], [6.927, 7.831, 18.301], [4.31, 8.41, 21.307], [4.312, 1.408, 21.308], [4.443, 8.423, 19.237], [0.436, 8.407, 22.806], [8.119, 4.903, 22.846], [9.688, 6.5, 17.225], [9.565, 8.406, 21.331], [4.322, 4.931, 19.182], [9.568, 4.914, 19.299], [6.818, 5.147, 18.472], [0.436, 1.407, 22.806], [8.122, 1.402, 22.847], [0.669, 1.716, 15.391], [8.45, 6.655, 21.036], [2.879, 4.907, 22.844], [3.287, 1.197, 15.552], [4.67, 2.943, 10.826], [6.602, 0.58, 15.531], [3.225, 3.713, 13.322], [9.777, 0.637, 13.946], [2.064, 9.966, 12.993], [1.683, 7.424, 13.939], [-0.206, 8.988, 14.215], [6.767, 3.627, 10.234], [8.205, 1.627, 16.595], [5.687, 0.97, 11.364], [4.325, 8.457, 14.938], [9.953, 5.57, 12.443], [6.55, 10.096, 18.578], [7.121, 3.246, 13.243]]}, "notes_on_the_results": {"known_limit": "Where our DFT code holds a lanthanide's 4f shell in the core, it uses pslibrary's PAW files with an added f projector. That projector was set by agreement with VASP, so a repeat in VASP isn't wholly independent. "}, "run_times": ["melt and quench of 2 cells with the learned potential PET-MAD, 64 runs (158 atoms): 2,603 to 5,170 s each on 4 vCPUs (AMD EPYC, Intel Xeon).", "r²SCAN relaxation in our DFT code, 127 runs (158 atoms): 119 to 779 s each on 16 vCPUs (AMD EPYC, Intel Xeon).", "HSE06 single point in our DFT code, 4 runs (158 atoms): 431 to 1,361 s each on 16 vCPUs (AMD EPYC, Intel Xeon)."]}